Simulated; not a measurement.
{"formula": "AgAlP2S6", "space_group": "Fdd2", "property": "point defect", "of": {"defect": "interstitial H"}, "method": {"name": "HSE06 supercell at one k-point, with the atoms held where r²SCAN left them after a search in PBEsol, and corrected for its size", "program": "VASP 6.6.1, with our DFT code for the band gap and the permittivities, and pydefect 0.10.1 for the correction"}, "notes": ["Charges from +1 to −1 were calculated, in a supercell of 60 atoms whose images lie 10.8 Å apart. There, at one mean-value k-point, away from Γ, VASP relaxed 14 defect structures with PBEsol, and then, with r²SCAN, the best at each charge that the defect held. A relaxation stops, often at its first step in the second functional, once it is predicted to gain under 4 meV more in the first or 8 meV in the second, and that gain is counted. One that runs out of steps may have up to 50 meV left. The size correction (after Kumagai and Oba) uses a static permittivity of 7.4 to 12.9 by axis.", "Only its likeliest places were calculated, so a lower one may have been missed. Only the nearest neighbours are listed, so longer bonds may be left out.", "The remaining notes are on the crystal's structure and ground state.", "r²SCAN puts Cu's and Ag's filled d levels too high, so such a compound's gap is typically 0.6 to 1.1 eV too narrow, and can close."], "caution": "Some of these results are doubtful; see the notes after them.", "structure": {"cell": {"a": 7.941, "b": 10.835, "c": 20.786}, "sites": [["Ag", "8a", 0, 0, 0], ["Al", "8a", 0, 0, 0.3304], ["P", "16b", 0.1132, 0.4408, 0.671], ["S", "16b", 0.0054, 0.2762, 0.8421], ["S", "16b", 0.0205, 0.2442, 0.5043], ["S", "16b", 0.0297, 0.265, 0.6643]], "relaxed_in": "r²SCAN", "starting_structure": "a guess, made by putting other elements into another crystal's structure, and relaxing or resizing it with learned potentials"}, "values": {"host_band_gap_eV": 3.16, "stable_charges": [1, -1], "transition_levels": [{"charges": "+1/-1", "above_valence_band_eV": 1.72, "below_conduction_band_eV": 1.44}]}, "ground_state": {"method": "r²SCAN", "program": "our DFT code", "energy_above_hull_meV_per_atom": 0, "magnetic_order": "none"}, "notes_on_the_results": {"notes": ["VASP then ran HSE06 on three of the defect's structures and on the perfect cell, with the atoms held. Those are the states that were stable in r²SCAN or might become so, and the hybrid hasn't tested any other charge. The valence-band top is the perfect cell's highest level, moved by r²SCAN's step from its k-point to the true top, and the gap of 3.2 eV is HSE06's by our DFT code.", "As the Fermi level rises through the gap, the defect's charge goes from +1 to −1. (+1/−1) lies 1.72 eV above the valence-band top and 1.44 eV below the conduction-band bottom. It takes more than one electron at once (negative U), and there the charge 0 lies 0.50 eV higher.", "Counting from the valence-band top, the study from r²SCAN's energies, in the same gap, has (+1/−1) at 1.69 eV.", "At a charge of +1, it has 1 S at 1.35 Å, and one Ag atom has moved 1.7 Å off its site. At a charge of −1, it has 1 S at 1.35 Å, and 2 S atoms have moved 0.6 to 0.7 Å off their sites.", "HSE06 often makes so wide a gap too narrow, by a few tenths of an eV or, in the widest, by over 2 eV, so levels may lie further from one edge or both than is given, and one just inside the true gap may be missed.", "The remaining notes are on the crystal's structure and ground state.", "Only estimates put some other structures of this formula higher, so one may still be lower. They rest on stored DFT results in our DFT code's r²SCAN+rVV10, shifted by a fit to the scale of our DFT code's r²SCAN. Only the shift depends on structures that a learned potential relaxed."], "on_the_method": {"known_error": "This sort of defect wasn't checked systematically, but donors' levels deeper than 0.1 eV were 0.3 eV from measured ones on average, and anion vacancies' 0.5 eV."}}, "run_times": {"this_property": ["Our DFT code, r²SCAN single point (20 atoms, 32 k-points): 20 s on 4 vCPUs (Intel Xeon).", "Our DFT code, HSE06 single point with band energies (20 atoms, 32 k-points, bands at 1 k-point): 3.0 min on 16 vCPUs (Intel Xeon).", "Our DFT code, r²SCAN single point with band energies (20 atoms, 63 k-points, bands at 4 k-points): 21 s on 4 vCPUs (Intel Xeon).", "Our DFT code, r²SCAN DFPT Γ-point phonons, permittivity and Born charges with their ground state (20 atoms, 32 k-points, further k-points of its own for the field's response): 69 s on 16 vCPUs (Intel Xeon).", "pydefect, finite-size charge corrections, 16 runs: 2 to 4 s each on 4 vCPUs (AMD EPYC), summing to 48 s.", "Its runs, timed or not, include those on the perfect crystal, and the semilocal search for the defect's structures."]}}